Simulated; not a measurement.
{"film": "amorphous In₂O₃", "defect": "one F in place of an O", "series": "F atoms in place of O in amorphous In₂O₃, from site to site", "method": "Plane-wave PAW DFT in our DFT code, at the one k-point (¼, ¼, ¼) and at the film's own fixed lattice. r²SCAN found the structures, with the middle of a smooth cutoff at 330 eV in the searches and then at 540 eV. HSE06, DD-PBE0 and HISS are single points at those structures, at 510 eV. DD-PBE0 has 1/ε∞ = 0.243 of exact exchange, by the film's calculated ε∞, and HISS is a double range-separated hybrid. An even number of electrons was relaxed without spin, and then tested for a lower magnetic state in r²SCAN, but not in the hybrids. \"HSE06, relaxed\" is no single point, but has each structure converged again in HSE06. At each charge DFT relaxed starting structures about the site. Where a first round of those gave a form of the wanted sort, with an even number of electrons, a learned potential proposed more. The lowest form of that sort was taken, which needn't be the lowest in the cell. Where hops were searched, it then settled, step by step, into any lower minimum that it reaches with its charge kept, either over less than 0.2 eV or, if that minimum is no hop away, by a way no higher than its lowest hop. The film wasn't annealed about it. At +1 it's the ion F⁻ at the chosen O's site, or within 2.5 Å of it. At −1, r²SCAN searched for a form that traps two further electrons on metals, of which one lies within 4.2 Å of that site or of the ion. Where there is none, or the level (+1/−1) lies over the conduction edge, it's a shallow donor as far as this search shows, and any such trap is at most metastable. Its starts had the ion at or beside its site, so that form and level are for an ion that has had no time to diffuse away. Parting into a neutral vacancy and a distant ion is often lower, and is estimated apart, where both were calculated. That adds the vacancy's formation energy to that of the added ion that is its cell's lowest in r²SCAN, with no interaction or barrier. Charge 0 wasn't searched, since all three traps of one electron that we tested gave it to the band in a larger cell. A formation energy has the Fermi level at the same method's conduction edge, counts F from ½F₂ and O from ½O₂ at rest, and has Kumagai and Oba's correction for a charge's images. A level (q/q′) is the Fermi level at which those charges' lowest forms tie. Unless they say otherwise, levels are counted from the same method's conduction edge in the perfect cell, with its atoms at rest, so a positive one is in the band. The valence edge is that cell's highest filled level, and a level under it means that the holes would rather be in the band. Two charges' forms may lie at different places, and what is calculated from both then includes the energy of that move. The edges are from a 2×2×2 mesh through Γ. Electrons that spread over more than a quarter of the atoms are the band's, and give no value. Atoms' charges and spins, lengths and harmonic wavenumbers are r²SCAN's, the last with all but the defect's own atoms held. A free energy adds the ideal gases, those atoms' modes and an O₂'s spin states, less the chosen O's three modes for each O of the film that those atoms include or replace, and no other change in the film's vibrations or edges. To see whether the glass itself had relaxed, each of r²SCAN's forms was undone and relaxed, which can miss a gain. A form one hop away wasn't, and may include one. It's the end of a hop that was recorded, and others may end lower. In, Ga and Zn count as bonded to O, F or N within 2.65, 2.35 and 2.5 Å, and to Cl within 0.35 more. Two anions are bonded within 2.1 Å, or 2.3 with Cl. A metal's count of O leaves out an added O₂. Its bond to O is broken or made if it passes that length by 0.15 Å on both sides. Coordinates are in Å from the middle of the defect's anions, or from the O that has most of a lone hole, as are a form's distances to the chosen site and to other forms. The film's change leaves out any atom that is added or taken out, with its bonds.", "film's_making": "The film is modelled by 7 cubic, periodic and stoichiometric cells of 180 atoms, with no surface and no hydrogen of their own. A learned potential cooled each from a melt, at 30 K/ps from 1,900 to 700 K, at no pressure. Most compositions were cooled more slowly, but those like this one then tend to crystallise. 5 more of this film's cells were dropped for beginning to crystallise. r²SCAN relaxed the cells to zero pressure, though a cube keeps a shear stress of about 1 GPa, and aged them: it put a vacancy (neutral, and +2) or a proton at each O, or a hydride beside each metal atom, relaxed, undid that and relaxed again, and kept any form that was over 0.04 eV lower with no O–O or metal–metal bond. A wider search can still find lower ones. A sputtered or ALD film isn't made so, and its structure may differ.", "known_errors": "At 30 sites of ten such defects in three compositions, r²SCAN's search was repeated with up to twice the starts and other random shakes. Of their 55 forms, 51 kept their energy within 0.05 eV. The other four differed by 0.3 to 0.5 eV (20 to 35% of r²SCAN's mean gap), two each way, so a search can miss a lower form. The two that fell were among the five traps beside F or Cl, so the level (+1/−1) may well be too high, there by 0.15 eV. In cells four times as large, relaxed again in r²SCAN at the lower cutoff and with no new search, 55 formation energies moved by 0.13 eV, and 39 levels by 0.12 (root mean squares; both about 9% of that gap). Those of charged added O, of two holes and of two trapped electrons moved by up to 0.5. At the same structures, 16 r²SCAN levels differed in VASP by 0.04 eV, and 47 formation energies by 0.08 (root mean squares; 3 and 6% of that gap). From each method's conduction edge, 27 two-electron levels of added O, and of N, F or Cl in an O's place, lay on average 0.60 eV higher in r²SCAN than in the RPA with G₀W₀'s edge, and 0.42 higher in HSE06 (20 and 14% of G₀W₀'s gap). DD-PBE0's and HISS's differed from the RPA's by 2 and 4% of it (root mean squares).", "lab_check": "No energy or level of this defect in an amorphous film was compared with a measurement, so those and their trends with composition are unchecked. In crystals, the enthalpies of making ZnF₂ and GaF₃ from their metals' oxides and F₂, with O₂ given off, were compared with measured ones, at 298 K and with r²SCAN's harmonic modes. HSE06's were 2.5% off (0.05 eV for each F; a root mean square), within our bar of 0.2 eV, r²SCAN's and DD-PBE0's 3%, and HISS's 6%. In crystalline In₂O₃ and ZnO, r²SCAN's search found no form that traps further electrons. That agrees with measured films of In₂O₃ and (Mg,Zn)O, in which F is a shallow donor, though most of their F gives no carrier. HSE06's gap of amorphous InGaZnO₄ is 21% under measured ones, and DD-PBE0's and HISS's are 8 to 9% over.", "cell": {"atoms": "In72 O108", "side_Å": 13.46, "film's_density_g/cm³": 6.77}, "site": "cell 3, site 100 (In3), an O that was chosen at random, apart from its cell's others", "that_O_in_the_perfect_film": {"its_metals_(and_how_many_O_each_has)": "In at 2.09 Å (5 O), In at 2.10 Å (4 O), In at 2.17 Å (6 O)", "Bader_charge_e": -1.25, "electron's_potential_energy_over_the_mean_at_O_eV": 0.2, "atoms_within_3.5_Å_of_it_xyz": "O 0.00 0.00 0.00; In -0.03 -1.24 1.68; In 1.73 0.83 -0.85; In -1.11 1.86 0.02; O 0.64 2.64 -0.98; O -2.03 -1.89 1.25; O -0.39 2.30 1.95; O 1.89 -2.15 1.05; O 2.70 1.03 1.05; O 1.88 -1.63 -2.12; O -2.33 1.48 -1.78; O -3.06 1.21 0.77"}, "cell's_gap_eV": {"r²SCAN": 0.95, "HSE06": 1.92, "DD-PBE0": 2.54, "HISS": 2.86, "HSE06, relaxed": 2.01}, "calculated_static_permittivity_in_the_correction": 15.9, "charges": [{"charge": "+1", "starting_structures": "26", "it_is": "a fluoride ion", "its_anions": [{"atom": "F", "its_metals_(and_how_many_O_each_has)": "In at 2.19 Å (4 O), In at 2.30 Å (4 O), In at 2.31 Å (5 O)", "Bader_charge_e": -0.79}], "from_the_chosen_site_Å": 0.12, "film's_change": {"furthest_move": "O by 0.52 Å", "move_over_0.5_Å": "1 O", "bonds_made": "1 In–O"}, "atoms_within_3.5_Å_xyz": "F 0.00 0.00 0.00; In -0.01 -1.36 1.73; In 1.89 0.77 -1.05; In -1.11 2.03 -0.10; O 0.72 2.52 -1.08; O -1.97 -1.85 1.16; O -0.33 2.34 1.82; O 1.88 -2.08 1.02; O 2.71 1.03 0.88; O 1.95 -1.33 -1.93; O -2.27 1.51 -1.87; O -3.00 1.27 0.65", "its_own_atoms'_wavenumbers_cm⁻¹": [335, 244, 194], "formation_energy_eV": {"r²SCAN": -1.82, "HSE06": -1.7, "DD-PBE0": -1.42, "HISS": -1.37, "HSE06, relaxed": -1.66}, "of_which_the_images'_correction_in_r²SCAN_eV": 0.09, "to_add_for_a_free_energy_eV": {"against": "1 bar of F₂ and 0.2 bar of O₂", "400 °C": -0.13}}, {"charge": "−1", "starting_structures": "41, of which 31 shared their charge with a band, or had no bond to hold it", "it_is": "a fluoride ion, with two electrons trapped near it", "its_anions": [{"atom": "F", "its_metals_(and_how_many_O_each_has)": "In at 2.10 Å (4 O), In at 2.20 Å (5 O)", "Bader_charge_e": -0.8}], "trapped_electrons": {"of_the_highest_filled_level": "In with 3 O has 19% (and gains 0.64 e), In with 4 O has 13% (and gains 0.42 e)", "closest_of_those_metals": "In–In at 2.83 Å, against 3.36 in the perfect film"}, "from_the_chosen_site_Å": 0.34, "film's_change": {"furthest_move": "O by 2.15 Å", "move_over_0.5_Å": "3 O and 3 In", "bonds_broken": "4 In–O", "bonds_made": "4 In–O"}, "atoms_within_3.5_Å_xyz": "F 0.00 0.00 0.00; In 0.05 -1.35 1.61; In -1.03 1.94 -0.16; O 0.54 2.24 -1.57; O -1.92 -1.85 1.05; In 2.33 1.46 -0.83; O 1.94 -2.06 0.81; O -0.41 2.34 1.77; O -2.96 1.22 0.56; O -2.22 1.54 -1.93; O 0.10 -0.40 3.41", "its_own_atoms'_wavenumbers_cm⁻¹": [417, 229, 139], "trapped_electrons'_Kohn–Sham_level_from_the_conduction_edge_eV": {"r²SCAN": -0.46, "HSE06": -1.03, "DD-PBE0": -1.63, "HISS": -1.6, "HSE06, relaxed": -1.05}, "formation_energy_eV": {"r²SCAN": 0.94, "HSE06": 0.79, "DD-PBE0": 0.51, "HISS": 0.47, "HSE06, relaxed": 0.76}, "of_which_the_images'_correction_in_r²SCAN_eV": 0.07, "to_add_for_a_free_energy_eV": {"against": "1 bar of F₂ and 0.2 bar of O₂"}}], "between_the_charges'_forms_in_r²SCAN_Å": {"+1 and −1": 0.2}, "levels_from_the_conduction_edge_eV": {"(+1/−1)": {"r²SCAN": 1.38, "HSE06": 1.24, "DD-PBE0": 0.97, "HISS": 0.92, "HSE06, relaxed": 1.21}}, "stablest_of_these_charges_at_the_conduction_edge,_before_any_hop": {"r²SCAN": "+1", "HSE06": "+1", "DD-PBE0": "+1", "HISS": "+1", "HSE06, relaxed": "+1"}, "those_methods_agree_on_it": true, "formation_energy_of_this_site's_bare_vacancy,_before_any_settling_elsewhere,_by_charge_eV": {"+2": {"r²SCAN": 2.62, "HSE06": 2.59, "DD-PBE0": 3.15, "HISS": 3.57, "HSE06, relaxed": 2.64}, "0": {"r²SCAN": 3.72, "HSE06": 3.45, "DD-PBE0": 3.47, "HISS": 3.81, "HSE06, relaxed": 3.44}}, "energy_of_filling_it_from_½F₂,_with_electrons_at_the_conduction_edge_eV": {"from charge 0 to +1": {"r²SCAN": -5.54, "HSE06": -5.14, "DD-PBE0": -4.89, "HISS": -5.18, "HSE06, relaxed": -5.1}, "from charge +2 to +1": {"r²SCAN": -4.44, "HSE06": -4.29, "DD-PBE0": -4.57, "HISS": -4.94, "HSE06, relaxed": -4.3}}, "if_it_parts_into_that_vacancy_and_a_distant_ion": {"added_ions_compared_in_this_cell": 2, "formation_energy_of_the_lowest_at_−1_eV": {"r²SCAN": -2.81, "HSE06": -2.58, "DD-PBE0": -2.87, "HISS": -3.13, "HSE06, relaxed": -2.59}, "its_sum_with_the_neutral_vacancy's_eV": {"r²SCAN": 0.91, "HSE06": 0.87, "DD-PBE0": 0.6, "HISS": 0.68, "HSE06, relaxed": 0.85}, "that_sum_over_the_searched_form_at_−1_eV": {"r²SCAN": -0.03, "HSE06": 0.08, "DD-PBE0": 0.09, "HISS": 0.21, "HSE06, relaxed": 0.1}, "level_(+1/−1)_with_that_sum,_from_the_conduction_edge_eV": {"r²SCAN": 1.36, "HSE06": 1.28, "DD-PBE0": 1.01, "HISS": 1.03, "HSE06, relaxed": 1.26}, "note": "The bare vacancy is shallow in r²SCAN, so the band may take its electrons."}, "notes": ["At charge −1, in r²SCAN, the highest filled level lies within 0.55 eV of the conduction edge, so in a larger cell the band may take its electrons.", "In r²SCAN, HSE06, DD-PBE0, HISS and relaxed HSE06 it's a shallow donor here, unless the ion can leave its site behind, and this form at −1 is at most metastable."], "note_on_the_runs": "A run of rough relaxations has up to four, with the time of all and the steps of the longest.", "run_times": ["rough r²SCAN relaxations of a search, in our DFT code, 28 runs (180 atoms): 152 to 2,688 s each on 4 vCPUs (AMD EPYC, Intel Xeon).", "relaxations with a learned potential, and not DFT (180 atoms): 8 s on one shared H100.", "r²SCAN relaxation and single point, in our DFT code, 2 runs (180 atoms): 263 to 285 s each on 8 vCPUs (AMD EPYC).", "single points in HSE06, DD-PBE0, HISS, with the search for lower states, in our DFT code, 2 runs (180 atoms): 44 to 45 s each on one H100.", "HSE06 relaxation and single point, in our DFT code, 2 runs (180 atoms): 25 to 33 s each on one H100.", "r²SCAN force constants by finite differences, in our DFT code, 3 runs (180 atoms): 461 to 691 s each on 8 vCPUs (AMD EPYC, Intel Xeon).", "the molecule F₂ in each method, with its modes, in our DFT code (2 atoms): 136 s on 8 vCPUs (AMD EPYC).", "the molecule O₂ in each method, in our DFT code (2 atoms): 53 s on one H200.", "rough r²SCAN relaxations of a search, in our DFT code (180 atoms): 66 s on 8 vCPUs (AMD EPYC).", "r²SCAN relaxation and single point, in our DFT code (180 atoms): 14 s on one H200.", "single points in HSE06, DD-PBE0, HISS, with the search for lower states, in our DFT code (180 atoms): 48 s on one H200.", "HSE06 relaxation and single point, in our DFT code (180 atoms): 25 s on one H200.", "single points in r²SCAN, HSE06, DD-PBE0, HISS, with the search for lower states, in our DFT code (180 atoms): 130 s on one H200.", "single points in HSE06, with the search for lower states, in our DFT code (180 atoms): 45 s on one H200."]}